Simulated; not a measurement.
{"formula": "Bi2Ti4O11", "space_group": "C2/c", "property": "point defect", "of": {"defect": "Bi on Ti's site", "site": ["Ti", "8f", 0.1464, 0.26, 0.0171]}, "method": {"name": "HSE06 supercell at one k-point, with the atoms held where r²SCAN left them after a search in PBEsol, and corrected for its size", "program": "VASP 6.6.1, with our DFT code for the band gap and the permittivities, and pydefect 0.10.1 for the correction"}, "notes": ["Charges from +1 to −1 were calculated, in a supercell of 102 atoms whose images lie 9.3 Å apart. There, at one mean-value k-point, away from Γ, VASP relaxed twelve defect structures with PBEsol, and then, with r²SCAN, the best at each charge that the defect held. A relaxation stops, often at its first step in the second functional, once it is predicted to gain under 4 meV more in the first or 8 meV in the second, and that gain is counted. One that runs out of steps may have up to 50 meV left. The size correction (after Kumagai and Oba) uses a static permittivity of 28 to 72 by axis. Of two sites it is on the one that is lowest at a charge of +1, by 0.18 eV in PBEsol. Its other charges were started only there, and on another site its levels may differ.", "VASP then ran HSE06 on four of the defect's structures and on the perfect cell, with the atoms held. Those are the states that were stable in r²SCAN or might become so, and the hybrid hasn't tested any other charge. The valence-band top is the perfect cell's highest level, moved by r²SCAN's step from its k-point to the true top, and the gap of 3.6 eV is HSE06's by our DFT code. These values leave out spin–orbit coupling, which hardly changes the ground state's gap.", "Only the nearest neighbours are listed, so longer bonds may be left out.", "In such a compound of Bi and Ti, HSE06's gap may be too wide as well as too narrow, and the levels' depths err with it."], "structure": {"cell": {"a": 14.673, "b": 3.805, "c": 15, "beta": 93.01}, "sites": [["Bi", "8f", 0.1788, 0.1717, 0.3197], ["Ti", "8f", 0.0522, 0.2508, 0.6403], ["Ti", "8f", 0.1464, 0.26, 0.0171], ["O", "4e", 0, 0.7718, 0.25], ["O", "8f", 0.054, 0.2496, 0.9254], ["O", "8f", 0.0786, 0.2519, 0.1285], ["O", "8f", 0.1376, 0.2469, 0.5345], ["O", "8f", 0.1839, 0.259, 0.7228], ["O", "8f", 0.2308, 0.2335, 0.9171]], "relaxed_in": "r²SCAN", "starting_structure": "a measured one from the Crystallography Open Database"}, "values": {"host_band_gap_eV": 3.6, "stable_charges": [1, -1], "transition_levels": [{"charges": "+1/-1", "above_valence_band_eV": 1.91, "below_conduction_band_eV": 1.68}]}, "ground_state": {"method": "r²SCAN", "program": "our DFT code", "energy_above_hull_meV_per_atom": 0, "magnetic_order": "none"}, "notes_on_the_results": {"notes": ["As the Fermi level rises through the gap, the defect's charge goes from +1 to −1. (+1/−1) lies 1.91 eV above the valence-band top and 1.68 eV below the conduction-band bottom. It takes more than one electron at once (negative U), and there the charge 0 lies 0.53 eV higher.", "Counting from the valence-band top, the study from r²SCAN's energies, in the same gap, has (+1/−1) at 1.79 eV.", "At a charge of +1, it has 6 O at 2.04 to 2.12 Å, where Ti had 6 O at 1.88 to 2.01 Å. At a charge of −1, it has 6 O at 2.19 to 2.52 Å, where Ti had 6 O at 1.88 to 2.01 Å, and 2 O atoms have moved 0.7 to 0.8 Å off their sites.", "The remaining notes are on the crystal's structure and ground state.", "Without spin–orbit coupling, a wide gap in r²SCAN of an oxide of Bi is typically within about 10% of the measured edge of absorption."], "on_the_method": {"known_error": "This sort of defect wasn't checked systematically, but donors' levels deeper than 0.1 eV were 0.3 eV from measured ones on average, and anion vacancies' 0.5 eV."}}, "run_times": {"this_property": ["Our DFT code, r²SCAN single point (34 atoms, 24 k-points): 19 s on 4 vCPUs (AMD EPYC).", "Our DFT code, HSE06 single point with band energies (34 atoms, 24 k-points, bands at 3 k-points): 5.1 min on 16 vCPUs (AMD EPYC).", "Our DFT code, r²SCAN single point with band energies (34 atoms, 54 k-points, bands at 4 k-points): 12 s on 16 vCPUs (AMD EPYC).", "Our DFT code, r²SCAN DFPT Γ-point phonons, permittivity and Born charges with their ground state (34 atoms, 48 k-points, further k-points of its own for the field's response): 2.9 min on 16 vCPUs (AMD EPYC).", "Our DFT code, r²SCAN DFPT Γ-point phonons with their ground state (34 atoms, 150 k-points): 6.1 min on 16 vCPUs (AMD EPYC).", "pydefect, finite-size charge corrections, 20 runs: 2 to 7 s each on 4 vCPUs, summing to 52 s.", "Its runs, timed or not, include those on the perfect crystal, and the semilocal search for the defect's structures."]}}